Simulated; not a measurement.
{"formula": "Gd2Si2O7", "space_group": "C2/m", "property": "electronic permittivity and Born charges", "method": {"name": "HSE06 perturbation theory, with the ions held, on the structure from r²SCAN, in its magnetic order", "program": "dft", "known_error": "In our tests of HSE06 on 15 magnetic insulators, beside four in which it gave no value or didn't finish, the electronic permittivity was typically 6% from the measured one, and no crystal's mean error was much over 10%, except in two compounds of Eu, whose values were 20 and 51% too high."}, "notes": ["The indices and the reflectance, at normal incidence, hold well below the gap and above the vibrations, and the polarisability is by Clausius and Mossotti's relation. A single permittivity is a mean over directions, and the single index and the reflectance follow from the mean electronic permittivity. The principal indices are listed lowest first, and the birefringence is their spread.", "Tensors have x along a and y in the plane of a and b, and a Born tensor is that of the atom at its site's listed position, with a row for each direction of the field. An element's sites are numbered in the structure's order.", "The structure's stability wasn't tested in HSE06.", "The remaining notes are on the crystal's structure and ground state.", "The gap in r²SCAN is typically 20 to 30% too narrow, by our tests.", "r²SCAN can choose the wrong magnetic order, or give one to a crystal that really has none."], "caution": "The crystal's structure or ground state is in some doubt; see the notes after the results.", "values": {"electronic_permittivity": 3.03, "refractive_index": 1.74, "principal_refractive_indices": [1.701, 1.752, 1.769], "birefringence": 0.068, "reflectance_below_the_gap": 0.073, "electronic_polarisability_Å3_per_formula_unit": 14.3, "electronic_permittivity_tensor": [[3.12, 0, 0.05], [0, 3.07, 0], [0.05, 0, 2.9]], "born_charges_e": [{"site": "Gd", "mean": 3.81, "tensor": [[4.12, 0, 0.17], [0, 3.99, 0], [0.18, 0, 3.32]]}, {"site": "Si", "mean": 3.49, "tensor": [[3.54, 0, -0.02], [0, 3.3, 0], [-0.08, 0, 3.63]]}, {"site": "O1", "mean": -2.01, "tensor": [[-3.34, 0, 0.57], [0, -1.24, 0], [0.52, 0, -1.44]]}, {"site": "O2", "mean": -2.12, "tensor": [[-1.66, 0, -0.7], [0, -2.15, 0], [-0.64, 0, -2.55]]}, {"site": "O3", "mean": -2.09, "tensor": [[-2.17, 0.1, 0.13], [0.21, -2.26, 0.76], [0.13, 0.73, -1.84]]}]}, "structure": {"cell": {"a": 6.979, "b": 9.116, "c": 4.748, "beta": 101.49}, "sites": [["Gd", "4g", 0, 0.3054, 0], ["Si", "4i", 0.2164, 0, 0.4146], ["O", "2c", 0, 0, 0.5], ["O", "4i", 0.3763, 0, 0.7136], ["O", "8j", 0.2358, 0.1469, 0.2257]], "relaxed_in": "r²SCAN", "starting_structure": "a calculated one from the Alexandria database"}, "ground_state": {"method": "r²SCAN", "program": "dft", "energy_above_hull_meV_per_atom": 9, "magnetic_order": "antiferromagnetic"}, "notes_on_the_results": {"notes": ["The remaining notes are on the crystal's structure and ground state.", "The crystal lies 9 meV per atom above another structure of this formula, a measured one (COD 8103805) in space group P-1."]}, "run_times": {"this_property": ["HSE06 single point (11 atoms, 24 k-points, spin-polarised): 21 s on 16 vCPUs (AMD EPYC).", "HSE06 DFPT permittivity and Born charges with their ground state (11 atoms, 24 k-points, further k-points of its own for the field's response, spin-polarised): 5.1 min on 16 vCPUs (AMD EPYC).", "Together these used 87 vCPU-minutes."]}}